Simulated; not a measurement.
{"formula": "RbYF4", "space_group": "Cmcm", "property": "relaxed structure and formation energy", "method": {"name": "r²SCAN", "program": "dft", "known_error": "On oxides and halides in our tests, it missed measured formation enthalpies by 0.07 eV per atom and volumes by 1% on average. Its competing phases and elements may have used any of our builds. Put on one zero, their energies agreed within 0.13 meV per atom in nine of ten, but about one magnetic run in fifty ended in another state."}, "notes": ["A learned potential took the relaxation's first steps, and DFT finished it. No distortion of lower symmetry was looked for, except any that an order of spins or orbitals brings, so the crystal may be unstable against one.", "The hull is built from a list of measured and predicted phases of these elements, in the same method. Most of those were relaxed by a learned potential and then loosely by DFT, which in a few left the potential's cell as it was.", "In our tests the cohesive energies of 22 transition metals missed by 0.4 eV per atom on average, and a compound carries its elements' errors in proportion.", "A label such as F1 counts that element's sites, in the structure's order.", "The formation energy is relative to bcc Rb, hcp Y (ferromagnetic in r²SCAN, unlike the real metal; the moments lower that metal by about 40 meV per Y atom) and F₂ molecules.", "The gap of a halide in r²SCAN is typically 25 to 35% too narrow, by our tests."], "caution": "Some of these results are doubtful; see the notes after them.", "values": {"formation_energy_eV_per_atom": -3.935, "energy_above_hull_meV_per_atom": 71, "cohesive_energy_eV_per_atom": 5.33, "band_gap_eV": 7.03, "gap_is_direct": true, "least_direct_gap_eV": 7.03, "density_g_per_cm3": 3.41, "volume_Å3_per_atom": 20.33, "magnetic_order": "none", "dimensions_of_bonding": 3, "is_polar": false, "nearest_neighbours_Å": {"Y–F": 2.13, "Rb–F": 2.88}, "neighbours": {"Rb": "7 F (4 at 2.88, 1 at 2.94 and 2 at 3.02 Å)", "Y": "6 F (2 at 2.13, 2 at 2.19 and 2 at 2.20 Å) [YF₆ octahedron]", "F1": "2 Y at 2.19 Å (180° apart)", "F2": "2 Y at 2.20 Å (147° apart) and 1 Rb at 2.94 Å", "F3": "1 Y at 2.13 Å and 3 Rb (2 at 2.88 and 1 at 3.02 Å)"}, "lowest_mixture_of_other_formulas": [{"formula": "Rb2YF5", "space_group": "Pnma", "share_of_atoms": 0.533, "formation_energy_eV_per_atom": -3.746, "structure_is_by_analogy": true}, {"formula": "RbY3F10", "space_group": "P6_3mc", "share_of_atoms": 0.467, "formation_energy_eV_per_atom": -4.303}], "energy_above_that_mixture_meV_per_atom": 71}, "structure": {"cell": {"a": 4.382, "b": 13.219, "c": 8.424}, "sites": [["Rb", "4c", 0, 0.2694, 0.25], ["Y", "4a", 0, 0, 0], ["F", "4b", 0, 0.5, 0], ["F", "4c", 0, 0.0468, 0.25], ["F", "8f", 0, 0.1563, 0.5615]], "relaxed_in": "r²SCAN", "before_relaxation": {"source": "a calculated one, made by putting other elements into a structure from the Materials Project or the Crystallography Open Database and relaxing it with the learned potential PET-OMat", "space_group": "Cmcm", "cell": {"a": 4.413, "b": 13.508, "c": 8.483}, "sites": [["Rb", "4c", 0, 0.2687, 0.25], ["Y", "4a", 0, 0, 0], ["F", "4b", 0, 0.5, 0], ["F", "4c", 0, 0.0455, 0.25], ["F", "8f", 0, 0.154, 0.5602]]}}, "notes_on_the_results": {"notes": ["Through its 6 F, Y shares corners with 4 Y (Y–F–Y 147 to 180°). That count leaves out Rb.", "Another structure of this formula, one built by analogy with a form of RbNdF₄, in space group Pnma, lies 56 meV per atom below the crystal. That structure has a formation energy of −3.990 eV per atom and 14.8 Å³ per atom, and is listed with 24 atoms in its primitive cell. On its own mesh of k-points, that structure's gap is 7.9 eV in r²SCAN.", "The relaxed crystal is itself among the listed phases, one built by analogy with a form of RbScF₄.", "No moments survive from a start with parallel spins.", "The band gap is direct, at Γ."]}, "run_times": {"relaxation_and_ground_state": ["The learned potential PET-MAD, first guess at the structure, which DFT may not use (12 atoms): 19 s on 4 vCPUs (AMD EPYC).", "r²SCAN single point, 2 runs (12 atoms): 11 s (144 k-points) and 14 s (48 k-points, spin-polarised) on 4 vCPUs (Intel Xeon).", "r²SCAN relaxation (12 atoms, 48 k-points, 4 steps): 15 s on 4 vCPUs (Intel Xeon).", "r²SCAN single point with band energies, 2 runs (12 atoms, 48 k-points): 11 s (bands at 4 k-points) and 18 s (bands at 62 k-points) on 4 vCPUs (Intel Xeon).", "Together these used 5.9 vCPU-minutes."]}}